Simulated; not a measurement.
{"material": "Sn(100) on CaF₂(110) (fluorite structure)", "family": "metal films on oxides and halides", "design": {"metal": "Sn(100)", "substrate": "CaF2(110)"}, "interface": "Sn(100) on CaF₂(110) (fluorite structure)", "metal_structure": "β-tin", "model": "A clean film on a clean face, at 0 K. It is strained to a common cell with at least six of its atoms to a layer, and never to a smaller one or a multiple of that, even where the two lattices match, so it usually meets the face at many different sites. The work of adhesion is the work to part them, or twice the metal's surface energy if that is less. The contact angle follows from it by the Young–Dupré equation.", "method": "r²SCAN+rVV10 with PAW, in the DFT code. The learned potential PET-MAD searched for the face's reconstruction and the film's placing, and DFT relaxed the lowest that it found, with the ceramic's lower half held and the film's outer layers rigid. There is no dipole correction. Each material's crystal, the ceramic's surface energy and the metal's were calculated once beforehand, and aren't among this design's timed runs. The crystals are from the DFT code, and a surface energy whose method isn't given above is from the DFT code.", "check_against_measurements": {"summary": "The work of adhesion was compared with published wetting, mostly read at second hand (Harding 1970, Ogino 1973, Li 1992, Gladkikh 2015, and others). Nearly all is of liquid drops, whose works were divided by 0.78, the median ratio of the liquids' measured tensions to the calculated surface energies. On 46 pairs, changes were 0.73 J/m² off, against 0.84 for predicting none, but changes of substrate alone were no better than predicting none, and Fe, Co and Ni on silica came out about 1 J/m² too low. So the least change is supported only for a change of metal. A single contact angle, fitted to all pairs, does better, at 0.60. Pairs that reacted in the laboratory were left out, though some are allowed here, such as Ti on MgO. The angle was not scored, and the height and the barrier are unchecked. Three pairs that were found later, on Y₂O₃ and BaTiO₃, were missed by 0.4 to 0.6 J/m², and leave those figures nearly as they are. Only 16 of the listed crystals were compared, so the rest are unchecked, as are films of Sb, Bi and compounds.", "properties": {"work of adhesion": {"bar": "missed, with an error in a change of 0.73 J/m² where at most 0.45 was allowed, and 73% of signs right where 80% were needed", "least_change_taken_as_resolved": "0.8 J/m²"}}, "failed": {"a work of adhesion's change between two substrates": "an error in a change of 0.68 J/m², against a bar of 0.45 and 0.60 for predicting no change"}}, "known_limit": "The work to part is the strained film's, while the metal's surface energy is the unstrained one. The contact angle, the cap on the work of adhesion and any interface energy therefore mix the two, and may be biased where the strain changes the film's area by over 5%, as it does in this cell. The size of that bias wasn't calculated.", "work_of_adhesion_J_per_m2": 0.34, "work_to_part_J_per_m2": 0.34, "work_to_part_before_sides_relax_J_per_m2": 0.36, "work_to_part_by_PET_MAD_J_per_m2": 0.13, "given_back_as_sides_relax_J_per_m2": {"film": 0.01, "ceramic": 0.01}, "contact_angle_degrees": null, "metal_surface_energy_J_per_m2": 0.59, "ceramic_surface_energy_mean_of_both_faces_J_per_m2": 0.86, "first_layer_above_highest_ceramic_atom_angstrom": 3.08, "first_layer_to_nearest_ceramic_atom": {"Sn–F": {"least_angstrom": 2.83, "mean_angstrom": 3.38, "film_atoms": 12, "film_atoms_near_the_least": 2, "near_means_within_angstrom": 0.35}, "Sn–Ca": {"least_angstrom": 3.51, "mean_angstrom": 3.77, "film_atoms": 12, "film_atoms_near_the_least": 8, "near_means_within_angstrom": 0.35}}, "in_the_top_angstrom_of_a_cell_of_the_bare_face": "2 F and 1 Ca", "area_angstrom2": 103.7, "film_principal_strains": [-0.0089, -0.0578], "angle_as_laid_between_film_shortest_in_plane_bond_and_face_shortest_repeat_degrees": 38.9, "k_mesh": [3, 3, 1], "electron_barrier_with_HSE06_edges_eV": 4.51, "ceramic_HSE06_gap_on_its_mesh_eV": 9.52, "barrier_range_over_the_middle_atoms_eV": 0.2, "barrier_definition": "The bulk's HSE06 conduction edge, lined up on the electrostatic potential at the slab's middle atoms, less the slab's r²SCAN+rVV10 Fermi level. The range is the span of those atoms' line-ups. That span is between single sites of a thin, relaxed slab, and isn't the mean's error. In 173 test designs the innermost atoms alone moved the mean by at most about 0.25 eV.", "structure_relaxed_by_PET_MAD": {"cell_angstrom": [[-7.66, 5.416, 0.0], [-3.83, -10.832, 0.0], [0.0, 0.0, 30.834]], "elements": ["F", "F", "F", "F", "F", "F", "F", "F", "F", "F", "Ca", "Ca", "Ca", "Ca", "Ca", "F", "F", "F", "F", "F", "F", "F", "F", "F", "F", "Ca", "Ca", "Ca", "Ca", "Ca", "F", "F", "F", "F", "F", "F", "F", "F", "F", "F", "Ca", "Ca", "Ca", "Ca", "Ca", "F", "F", "F", "F", "F", "F", "F", "F", "F", "F", "Ca", "Ca", "Ca", "Ca", "Ca", "F", "F", "F", "F", "F", "F", "F", "F", "F", "F", "Ca", "Ca", "Ca", "Ca", "Ca", "Sn", "Sn", "Sn", "Sn", "Sn", "Sn", "Sn", "Sn", "Sn", "Sn", "Sn", "Sn", "Sn", "Sn", "Sn", "Sn", "Sn", "Sn", "Sn", "Sn", "Sn", "Sn", "Sn", "Sn", "Sn", "Sn", "Sn", "Sn", "Sn", "Sn", "Sn", "Sn", "Sn", "Sn", "Sn", "Sn", "Sn", "Sn", "Sn", "Sn", "Sn", "Sn", "Sn", "Sn", "Sn", "Sn", "Sn", "Sn"], "positions_angstrom": [[-5.745, -1.289, 5.501], [-9.575, -6.705, 5.501], [-1.915, -1.289, 5.501], [-5.745, -6.705, 5.501], [-9.575, -1.289, 5.501], [-5.745, -4.122, 5.5], [-5.745, 1.294, 5.5], [-1.915, -4.122, 5.5], [-1.915, 1.294, 5.5], [-9.575, -4.122, 5.5], [-7.66, -5.414, 5.657], [-7.66, 0.002, 5.657], [-3.83, -5.414, 5.657], [-3.83, 0.002, 5.657], [-3.83, -10.83, 5.657], [-7.66, -4.054, 7.443], [-7.66, 1.362, 7.443], [-3.83, -4.054, 7.443], [-3.83, 1.362, 7.443], [-3.83, -9.47, 7.443], [-7.66, -1.358, 7.443], [-7.66, 4.058, 7.443], [-3.83, -1.358, 7.443], [-7.66, -6.774, 7.443], [-3.83, -6.774, 7.443], [-5.745, -2.706, 7.361], [-5.745, 2.71, 7.361], [-1.915, -2.706, 7.361], [-5.745, -8.123, 7.361], [-9.574, -2.706, 7.361], [-5.745, -1.354, 9.341], [-5.745, 4.062, 9.341], [-1.915, -1.354, 9.341], [-5.745, -6.77, 9.341], [-9.574, -1.354, 9.341], [-5.745, -4.062, 9.341], [-5.745, 1.354, 9.341], [-1.915, -4.062, 9.341], [-1.915, 1.354, 9.341], [-9.574, -4.062, 9.341], [-7.66, -5.416, 9.342], [-7.66, 0.0, 9.342], [-3.83, -5.416, 9.342], [-3.83, 0.0, 9.342], [0.0, 0.0, 9.342], [-7.63, -4.031, 11.268], [-7.661, 1.374, 11.257], [-3.816, -4.039, 11.271], [-3.836, 1.384, 11.255], [-3.863, -9.44, 11.26], [-7.666, -1.34, 11.27], [-7.586, 4.088, 11.342], [-3.828, -1.33, 11.268], [-7.754, -6.735, 11.36], [-3.82, -6.758, 11.276], [-5.728, -2.681, 11.304], [-5.754, 2.668, 11.248], [-1.914, -2.688, 11.321], [-5.762, -8.086, 11.315], [-9.572, -2.699, 11.302], [-5.75, -1.257, 13.218], [-9.64, -6.75, 13.666], [-1.928, -1.259, 13.206], [-5.731, -6.669, 13.208], [-9.558, -1.307, 13.261], [-5.706, -4.049, 13.242], [-5.754, 1.38, 13.224], [-1.89, -4.081, 13.236], [-1.962, 1.37, 13.233], [-9.576, -4.182, 13.166], [-7.574, -5.314, 13.097], [-7.66, 0.013, 13.066], [-3.801, -5.395, 13.071], [-3.848, 0.027, 13.07], [-3.917, -10.734, 13.077], [-14.374, -0.756, 16.438], [-14.957, -7.039, 16.422], [-11.832, -2.522, 16.358], [-12.446, -8.867, 16.273], [-16.91, 1.121, 16.465], [-17.524, -5.222, 16.476], [-14.83, -3.774, 16.485], [-11.696, 0.788, 16.502], [-12.263, -5.569, 16.478], [-9.161, -1.073, 16.395], [-17.382, -1.936, 15.735], [-14.202, 2.608, 16.302], [-17.154, -2.108, 19.453], [-14.005, 2.426, 19.346], [-14.593, -3.933, 19.436], [-11.439, 0.61, 19.417], [-12.02, -5.741, 19.384], [-8.883, -1.177, 19.405], [-14.542, -0.581, 19.388], [-15.16, -6.915, 19.384], [-11.977, -2.393, 19.353], [-12.596, -8.721, 19.323], [-9.425, -4.182, 19.432], [-17.717, -5.096, 19.427], [-14.1, -0.883, 22.4], [-14.738, -7.202, 22.4], [-11.547, -2.689, 22.4], [-12.185, -9.008, 22.4], [-16.653, 0.922, 22.4], [-17.291, -5.397, 22.4], [-15.057, -3.592, 22.4], [-11.866, 0.922, 22.4], [-12.504, -5.397, 22.4], [-9.313, -0.883, 22.4], [-17.61, -1.786, 22.4], [-14.419, 2.727, 22.4], [-16.972, -2.237, 25.334], [-13.781, 2.276, 25.334], [-14.419, -4.043, 25.334], [-11.228, 0.471, 25.334], [-11.866, -5.848, 25.334], [-8.674, -1.335, 25.334], [-14.738, -0.432, 25.334], [-15.376, -6.751, 25.334], [-12.185, -2.238, 25.334], [-12.823, -8.556, 25.334], [-9.632, -4.043, 25.334], [-17.93, -4.946, 25.334]]}, "structure_relaxed_by_DFT": {"cell_angstrom": [[-7.66, 5.416, 0.0], [-3.83, -10.832, 0.0], [0.0, 0.0, 30.834]], "elements": ["F", "F", "F", "F", "F", "F", "F", "F", "F", "F", "Ca", "Ca", "Ca", "Ca", "Ca", "F", "F", "F", "F", "F", "F", "F", "F", "F", "F", "Ca", "Ca", "Ca", "Ca", "Ca", "F", "F", "F", "F", "F", "F", "F", "F", "F", "F", "Ca", "Ca", "Ca", "Ca", "Ca", "F", "F", "F", "F", "F", "F", "F", "F", "F", "F", "Ca", "Ca", "Ca", "Ca", "Ca", "F", "F", "F", "F", "F", "F", "F", "F", "F", "F", "Ca", "Ca", "Ca", "Ca", "Ca", "Sn", "Sn", "Sn", "Sn", "Sn", "Sn", "Sn", "Sn", "Sn", "Sn", "Sn", "Sn", "Sn", "Sn", "Sn", "Sn", "Sn", "Sn", "Sn", "Sn", "Sn", "Sn", "Sn", "Sn", "Sn", "Sn", "Sn", "Sn", "Sn", "Sn", "Sn", "Sn", "Sn", "Sn", "Sn", "Sn", "Sn", "Sn", "Sn", "Sn", "Sn", "Sn", "Sn", "Sn", "Sn", "Sn", "Sn", "Sn"], "positions_angstrom": [[-5.745, -1.289, 5.501], [-9.575, -6.705, 5.501], [-1.915, -1.289, 5.501], [-5.745, -6.705, 5.501], [-9.575, -1.289, 5.501], [-5.745, -4.122, 5.5], [-5.745, 1.294, 5.5], [-1.915, -4.122, 5.5], [-1.915, 1.294, 5.5], [-9.575, -4.122, 5.5], [-7.66, -5.414, 5.657], [-7.66, 0.002, 5.657], [-3.83, -5.414, 5.657], [-3.83, 0.002, 5.657], [-3.83, -10.83, 5.657], [-7.66, -4.054, 7.443], [-7.66, 1.362, 7.443], [-3.83, -4.054, 7.443], [-3.83, 1.362, 7.443], [-3.83, -9.47, 7.443], [-7.66, -1.358, 7.443], [-7.66, 4.058, 7.443], [-3.83, -1.358, 7.443], [-7.66, -6.774, 7.443], [-3.83, -6.774, 7.443], [-5.745, -2.706, 7.361], [-5.745, 2.71, 7.361], [-1.915, -2.706, 7.361], [-5.745, -8.123, 7.361], [-9.574, -2.706, 7.361], [-5.745, -1.354, 9.341], [-5.745, 4.062, 9.341], [-1.915, -1.354, 9.341], [-5.745, -6.77, 9.341], [-9.574, -1.354, 9.341], [-5.745, -4.062, 9.341], [-5.745, 1.354, 9.341], [-1.915, -4.062, 9.341], [-1.915, 1.354, 9.341], [-9.574, -4.062, 9.341], [-7.66, -5.416, 9.342], [-7.66, 0.0, 9.342], [-3.83, -5.416, 9.342], [-3.83, 0.0, 9.342], [0.0, 0.0, 9.342], [-7.654, -4.054, 11.244], [-7.659, 1.36, 11.246], [-3.829, -4.055, 11.24], [-3.837, 1.358, 11.243], [-3.829, -9.467, 11.24], [-7.657, -1.354, 11.244], [-7.652, 4.061, 11.244], [-3.834, -1.356, 11.246], [-7.675, -6.775, 11.241], [-3.823, -6.778, 11.239], [-5.742, -2.7, 11.294], [-5.748, 2.7, 11.301], [-1.914, -2.703, 11.314], [-5.75, -8.121, 11.303], [-9.571, -2.708, 11.312], [-5.754, -1.305, 13.18], [-9.58, -6.728, 13.189], [-1.908, -1.291, 13.164], [-5.754, -6.695, 13.144], [-9.562, -1.301, 13.176], [-5.735, -4.098, 13.173], [-5.747, 1.307, 13.193], [-1.914, -4.111, 13.18], [-1.925, 1.313, 13.163], [-9.571, -4.126, 13.183], [-7.661, -5.414, 13.036], [-7.664, 0.007, 13.05], [-3.815, -5.42, 13.035], [-3.827, 0.002, 13.052], [-3.847, -10.818, 13.038], [-14.419, -0.722, 16.464], [-15.044, -7.051, 16.284], [-11.903, -2.538, 15.814], [-12.536, -8.829, 16.278], [-16.974, 1.13, 16.447], [-17.617, -5.242, 16.507], [-14.669, -3.891, 16.397], [-11.547, 0.586, 16.495], [-12.115, -5.708, 16.505], [-8.984, -1.228, 16.414], [-17.255, -2.156, 15.89], [-14.0, 2.452, 15.722], [-17.24, -2.108, 18.991], [-14.052, 2.425, 18.847], [-14.679, -3.899, 19.349], [-11.52, 0.586, 19.399], [-12.101, -5.715, 19.41], [-8.934, -1.214, 19.373], [-14.45, -0.681, 19.395], [-15.09, -7.026, 19.254], [-11.892, -2.513, 18.881], [-12.524, -8.83, 19.272], [-9.34, -4.297, 19.404], [-17.638, -5.212, 19.423], [-14.087, -0.949, 22.32], [-14.725, -7.268, 22.32], [-11.534, -2.755, 22.32], [-12.172, -9.074, 22.32], [-16.64, 0.856, 22.32], [-17.278, -5.463, 22.32], [-15.044, -3.658, 22.32], [-11.853, 0.856, 22.32], [-12.491, -5.463, 22.32], [-9.299, -0.949, 22.32], [-17.597, -1.852, 22.32], [-14.406, 2.661, 22.32], [-16.959, -2.303, 25.254], [-13.768, 2.21, 25.254], [-14.406, -4.109, 25.254], [-11.214, 0.405, 25.254], [-11.853, -5.914, 25.254], [-8.661, -1.401, 25.254], [-14.725, -0.498, 25.254], [-15.363, -6.817, 25.254], [-12.172, -2.304, 25.254], [-12.81, -8.622, 25.254], [-9.619, -4.109, 25.254], [-17.916, -5.012, 25.254]]}, "notes_on_the_results": {"why_null": "Values of contact_angle_degrees that aren't known to be sound are left out."}, "run_times": ["search of a film's placings with PET-MAD (123 atoms): 135 s on 16 vCPUs (AMD EPYC).", "r²SCAN+rVV10 relaxation of a slab, 5 runs (48 to 123 atoms): 55 to 1,443 s each on 16 vCPUs (AMD EPYC).", "r²SCAN+rVV10 relaxation of a joined cell (123 atoms): 391 s on 16 vCPUs (AMD EPYC).", "r²SCAN+rVV10 relaxation of a bare slab, 2 runs (75 atoms): 82 to 86 s each on 16 vCPUs (AMD EPYC, Intel Xeon).", "r²SCAN+rVV10 relaxation of a bare film in the DFT code, 2 runs (48 atoms): 171 to 230 s each on 16 vCPUs (AMD EPYC, Intel Xeon).", "r²SCAN+rVV10 single point of a crystal (3 atoms): 4 s on 16 vCPUs (Intel Xeon).", "HSE06 single point of a crystal (3 atoms): 6 s on 16 vCPUs (AMD EPYC).", "r²SCAN+rVV10 single point of a joined cell (123 atoms): 85 s on 16 vCPUs (AMD EPYC)."]}